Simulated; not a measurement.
{"formula": "NpS3", "space_group": "P2_1/m", "property": "magnetic ground state among collinear orders", "method": {"name": "r²SCAN+rVV10", "program": "dft", "known_error": "On compounds of Ce, Yb and the actinides in our tests, it told rightly whether a magnet has a net moment or is an antiferromagnet in 29 of 41, and gave moments to 30 of 43 that have no magnetic order."}, "notes": ["The moments are spins alone, and a site's is that within a sphere whose radius is about 0.4 of its atom's shortest bond.", "A label such as S1 counts that element's sites, in the structure's order.", "The values with spin–orbit coupling rest on a further run, with no atom moved and the spins started along c. All the others leave it out. A small change in an actinide's spin doesn't show that the coupling matters little.", "The polarisation is averaged over about 0.1 eV.", "A partly filled 5f shell has several states in r²SCAN, and a calculation can end in one that is up to 0.1 eV per atom above the lowest, with another gap and another ranking of the magnetic orders.", "The moments on neptunium are the spins alone, without the orbital moment, which opposes the spin and is usually as large or larger. The real moments on neptunium, and their order, may be quite different, or they may vanish.", "r²SCAN+rVV10 can give a metal moments that are too large, or that the real one lacks, and can choose the wrong order."], "caution": "Some of these results are doubtful; see the notes after them.", "values": {"magnetic_order": "ferromagnetic", "kind_of_order_is_decided_in_this_method": false, "net_moment_μB_per_formula_unit": 3.0, "magnetisation_T": 0.37, "site_moments_μB": {"Np": 2.97, "S1": -0.04, "S2": -0.04, "S3": -0.07}, "spin_polarisation_at_fermi_level_percent": 100, "whole_band_gap_of_the_insulating_spin_eV": 2.06, "with_spin_orbit": {"sizes_of_spin_moments_μB": {"Np": 2.8}, "net_spin_moment_μB_per_formula_unit": 2.87}, "without_it_on_the_same_k_points": {"sizes_of_spin_moments_μB": {"Np": 2.97}, "net_spin_moment_μB_per_formula_unit": 3.0}, "list_of_orders": [{"order": "parallel spins", "energy_meV_per_magnetic_atom": 0}, {"order": "spins opposed in none of the Np–Np pairs at 4.00 Å, none at 4.31 Å, none at 5.35 Å and all at 6.62 Å", "energy_meV_per_magnetic_atom": 0.3}, {"order": "spins opposed in all of the Np–Np pairs at 4.00 Å, half at 4.31 Å, none at 5.35 Å and half at 6.62 Å", "energy_meV_per_magnetic_atom": 8.4}, {"order": "spins opposed in all of the Np–Np pairs at 4.00 Å, half at 4.31 Å, half at 5.35 Å and half at 6.62 Å", "energy_meV_per_magnetic_atom": 9.2}, {"order": "spins opposed in none of the Np–Np pairs at 4.00 Å, half at 4.31 Å, all at 5.35 Å and all at 6.62 Å", "energy_meV_per_magnetic_atom": 9.2}]}, "structure": {"cell": {"a": 5.351, "b": 4.005, "c": 8.919, "beta": 97.42}, "sites": [["Np", "2e", 0.217, 0.25, 0.3459], ["S", "2e", 0.0201, 0.25, 0.8313], ["S", "2e", 0.637, 0.25, 0.839], ["S", "2e", 0.7361, 0.25, 0.4392]], "relaxed_in": "r²SCAN+rVV10", "starting_structure": "a guess, made by putting other elements into another crystal's structure, and relaxing or resizing it with learned potentials"}, "ground_state": {"method": "r²SCAN+rVV10", "program": "dft", "energy_above_hull_meV_per_atom": 0}, "notes_on_the_results": {"notes": ["By their coarse meshes of k-points, the list's energies can be several meV off.", "The magnetic order is undecided, since the lowest states are too close to rank with confidence. One of them has opposed spins and no net moment, and the values are for another. The pairs that S bridges at over 140° are Np–S–Np at 5.35 Å (146°).", "No state is clearly lower than this one, of those found from 12 collinear starts. The list's distances and energies, per Np, are from rougher runs with fewer k-points, on the structure relaxed from parallel spins. With the full k-points, and relaxed only where that promised a gain, the best other state lies 0.1 meV per Np lower. That is so slight that parallel spins are shown by convention. The list leaves out further states, from +9.4 up.", "It is a half-metal, with its gap in the minority spin. r²SCAN puts the filled 5f levels of neptunium too high and the empty ones too low, which can close a gap, and then makes its magnetic order and spin polarisation unreliable.", "The ground state's bands, in r²SCAN+rVV10, touch or overlap only slightly, and that functional can close a real gap."]}}